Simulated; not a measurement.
{"formula": "BaLa4Te5", "space_group": "C2/m", "property": "relaxed structure and formation energy", "method": {"name": "r²SCAN+rVV10", "program": "dft"}, "notes": ["A learned potential took the relaxation's first steps, and DFT finished it. No distortion of lower symmetry was looked for, except any that an order of spins or orbitals brings, so the crystal may be unstable against one.", "The values with spin–orbit coupling rest on a further run, with no atom moved. All the others leave it out.", "The hull is built from a list of measured and predicted phases of these elements, in the same method. Most of those were relaxed by a learned potential and then loosely by DFT, which in a few left the potential's cell as it was.", "The states at the Fermi level are averaged over about 0.1 eV.", "A label such as La1 counts that element's sites, in the structure's order.", "The formation energy is relative to bcc Ba, double hcp La and trigonal Te.", "Our list of phases has no other structure of this formula, so none was compared."], "values": {"formation_energy_eV_per_atom": -1.874, "energy_above_hull_meV_per_atom": 22, "cohesive_energy_eV_per_atom": 5.04, "band_gap_eV": 0.0, "states_at_fermi_level_per_eV_per_atom": 0.6, "unenhanced_sommerfeld_coefficient_mJ_per_K2_per_mol_of_atoms": 1.4, "density_g_per_cm3": 6.28, "volume_Å3_per_atom": 35.19, "magnetic_order": "none", "formation_energy_with_spin_orbit_eV_per_atom": -1.868, "band_gap_with_spin_orbit_eV": 0.0, "states_at_fermi_level_with_spin_orbit_per_eV_per_atom": 0.6, "dimensions_of_bonding": 3, "is_polar": false, "nearest_neighbours_Å": {"La–Te": 3.21, "Ba–Te": 3.36}, "neighbours": {"Ba": "6 Te (2 at 3.36 and 4 at 3.39 Å) [BaTe₆ octahedron, angles 86 to 94°]", "La1": "6 Te at 3.21 to 3.31 Å [LaTe₆ octahedron, angles 85 to 93°]", "La2": "6 Te (3 at 3.23, 2 at 3.27 and 1 at 3.30 Å) [LaTe₆ octahedron, angles 86 to 93°]", "Te1": "6 La (2 at 3.21 and 4 at 3.23 Å)", "Te2": "5 La (1 at 3.23, 2 at 3.25 and 2 at 3.27 Å) and 1 Ba at 3.36 Å", "Te3": "4 La (2 at 3.24, 1 at 3.30 and 1 at 3.31 Å) and 2 Ba at 3.39 Å"}, "lowest_mixture_of_other_formulas": [{"formula": "LaTe", "space_group": "Fm-3m", "share_of_atoms": 0.8, "formation_energy_eV_per_atom": -1.842, "structure_is_from": "the Materials Project"}, {"formula": "BaTe", "space_group": "Fm-3m", "share_of_atoms": 0.2, "formation_energy_eV_per_atom": -2.114, "structure_is_from": "the Materials Project"}], "energy_above_that_mixture_meV_per_atom": 22}, "structure": {"cell": {"a": 15.403, "b": 4.623, "c": 11.361, "beta": 119.55}, "sites": [["Ba", "2a", 0, 0, 0], ["La", "4i", 0.2005, 0, 0.7891], ["La", "4i", 0.4044, 0, 0.5998], ["Te", "2c", 0, 0, 0.5], ["Te", "4i", 0.2015, 0, 0.3105], ["Te", "4i", 0.3902, 0, 0.1028]], "relaxed_in": "r²SCAN+rVV10", "before_relaxation": {"source": "a calculated one from the Alexandria database", "space_group": "C2/m", "cell": {"a": 15.495, "b": 4.632, "c": 11.412, "beta": 119.62}, "sites": [["Ba", "2a", 0, 0, 0], ["La", "4i", 0.2006, 0, 0.7887], ["La", "4i", 0.405, 0, 0.6001], ["Te", "2c", 0, 0, 0.5], ["Te", "4i", 0.2019, 0, 0.3118], ["Te", "4i", 0.3893, 0, 0.1033]]}}, "notes_on_the_results": {"notes": ["Through its 6 Te, Ba shares edges with 2 Ba and 10 La, and corners with 6 La. Through its 6 Te, La1 shares edges with 3 Ba and 9 La, and corners with 2 Ba and 4 La (La–Te–La 174 to 180°). Through its 6 Te, La2 shares edges with 2 Ba and 10 La, and corners with 1 Ba and 5 La (La–Te–La 174 to 180°).", "The relaxed crystal is itself among the listed phases, one from Alexandria.", "No lower state came from starting with parallel or opposed spins."], "on_the_method": {"known_error": "On compounds with a large volume per atom in our tests, it missed measured formation enthalpies by 0.06 eV per atom and volumes by 1.7% on average. Its competing phases and elements may have used any of our builds. Put on one zero, their energies agreed within 0.13 meV per atom in nine of ten, but about one magnetic run in fifty ended in another state."}}, "run_times": {"relaxation_and_ground_state": ["The learned potential PET-MAD, first guess at the structure, which DFT may not use (10 atoms): 9 s on 4 vCPUs (AMD EPYC).", "r²SCAN+rVV10 single point (10 atoms, 30 k-points, spin-polarised): 34 s on 4 vCPUs (AMD EPYC).", "r²SCAN+rVV10 single point, 11 runs (light settings): from 7 s (10 atoms, 108 k-points) to 29 s (20 atoms, 72 k-points, spin-polarised) on 16 vCPUs (AMD EPYC), summing to 2.7 min.", "r²SCAN+rVV10 relaxation, 2 runs (10 atoms): 18 s (108 k-points, 6 steps) and 21 s (288 k-points, 4 steps) on 16 vCPUs (AMD EPYC).", "r²SCAN+rVV10 single point with band energies (10 atoms, 144 k-points, bands at 232 k-points): 23 s on 16 vCPUs (AMD EPYC).", "r²SCAN+rVV10 single point with density of states (10 atoms, 81 k-points, 648-point k-mesh for the density of states): 16 s on 16 vCPUs (AMD EPYC).", "r²SCAN+rVV10+SOC single point with density of states (10 atoms, 81 k-points, 648-point k-mesh for the density of states): 74 s on 16 vCPUs (AMD EPYC).", "Together these used 86 vCPU-minutes."]}}